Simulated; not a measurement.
{"formula": "Mg2Ni2H5", "space_group": "P4/mmm", "property": "relaxed structure and formation energy", "method": {"name": "r²SCAN", "program": "dft", "known_error": "On compounds other than oxides and halides in our tests, it missed measured formation enthalpies by 0.06 eV per atom and volumes by 1.6% on average. Its competing phases and elements may have used any of our builds. Put on one zero, their energies agreed within 0.13 meV per atom in nine of ten, but about one magnetic run in fifty ended in another state."}, "notes": ["A learned potential took the relaxation's first steps, and DFT finished it. No distortion of lower symmetry was looked for, except any that an order of spins or orbitals brings, so the crystal may be unstable against one.", "The hull is built from a list of measured and predicted phases of these elements, in the same method. Most of those were relaxed by a learned potential and then loosely by DFT, which in a few left the potential's cell as it was.", "In our tests the cohesive energies of 22 transition metals missed by 0.4 eV per atom on average, and a compound carries its elements' errors in proportion.", "The states at the Fermi level are averaged over about 0.1 eV.", "The formation energy leaves out zero-point energy, which matters with so much hydrogen.", "A label such as Mg1 counts that element's sites, in the structure's order.", "The formation energy is relative to hcp Mg, ferromagnetic fcc Ni and H₂ molecules.", "Our list of phases has no other structure of this formula, so none was compared."], "structure": {"cell": {"a": 3.217, "c": 6.831}, "sites": [["Mg", "1a", 0, 0, 0], ["Mg", "1b", 0, 0, 0.5], ["Ni", "2h", 0.5, 0.5, 0.2396], ["H", "1c", 0.5, 0.5, 0], ["H", "4i", 0, 0.5, 0.2844]], "relaxed_in": "r²SCAN", "before_relaxation": {"source": "a calculated one from the Alexandria database", "space_group": "P4/mmm", "cell": {"a": 3.256, "c": 6.827}, "sites": [["Mg", "1a", 0, 0, 0], ["Mg", "1b", 0, 0, 0.5], ["Ni", "2h", 0.5, 0.5, 0.2414], ["H", "1c", 0.5, 0.5, 0], ["H", "4i", 0, 0.5, 0.2842]]}}, "values": {"formation_energy_eV_per_atom": -0.206, "energy_above_hull_meV_per_atom": 38, "cohesive_energy_eV_per_atom": 2.92, "band_gap_eV": 0.0, "states_at_fermi_level_per_eV_per_atom": 0.13, "unenhanced_sommerfeld_coefficient_mJ_per_K2_per_mol_of_atoms": 0.3, "density_g_per_cm3": 4.02, "volume_Å3_per_atom": 7.85, "magnetic_order": "none", "dimensions_of_bonding": 3, "is_polar": false, "nearest_neighbours_Å": {"Ni–H": 1.64, "Mg–H": 2.18}, "neighbours": {"Mg1": "12 H (4 at 2.27 and 8 at 2.52 Å) [MgH₁₂ cuboctahedron]", "Mg2": "8 H at 2.18 Å [distorted MgH₈ cube]", "Ni": "5 H at 1.64 Å [NiH₅ square pyramid]", "H1": "2 Ni at 1.64 Å (180° apart) and 4 Mg at 2.27 Å", "H2": "2 Ni at 1.64 Å (158° apart) and 4 Mg (2 at 2.18 and 2 at 2.52 Å)"}, "shortest_distances_of_other_pairs_Å": {"Mg–Ni": 2.8, "Mg–Mg": 3.22, "Ni–Ni": 3.22}, "lowest_mixture_of_other_formulas": [{"formula": "Mg2NiH4", "space_group": "C2/c", "share_of_atoms": 0.518, "formation_energy_eV_per_atom": -0.297, "structure_is_from": "the Materials Project"}, {"formula": "MgNi2H3", "space_group": "Cmce", "share_of_atoms": 0.37, "formation_energy_eV_per_atom": -0.201, "structure_is_from": "OQMD"}, {"formula": "MgNi2H6", "space_group": "Fm-3m", "share_of_atoms": 0.111, "formation_energy_eV_per_atom": -0.139, "structure_is_from": "our own calculations"}], "energy_above_that_mixture_meV_per_atom": 38}, "notes_on_the_results": {"notes": ["Through its 12 H, Mg1 shares faces with 6 Mg and 8 Ni, and corners with 12 Mg. Through its 8 H, Mg2 shares faces with 2 Mg, edges with 4 Mg and 8 Ni, and corners with 8 Mg. Through its 5 H, Ni shares faces with 4 Mg, edges with 4 Mg, and corners with 5 Ni (Ni–H–Ni 158 to 180°).", "The relaxed crystal is itself among the listed phases, one from Alexandria.", "No lower state came from starting with parallel or opposed spins."]}, "run_times": {"relaxation_and_ground_state": ["The learned potential PET-OMat, first guess at the structure, which DFT may not use (9 atoms): 12 s on 4 vCPUs (AMD EPYC).", "r²SCAN single point, 10 runs: from 3 s (9 atoms, 128 k-points, spin-polarised) to 15 s (18 atoms, 256 k-points, spin-polarised, light settings) on 4 vCPUs, summing to 68 s.", "r²SCAN single point (18 atoms, 216 k-points, spin-polarised, light settings): 3 s on one H100 GPU.", "r²SCAN relaxation (9 atoms, 512 k-points, 9 steps): 13 s on 4 vCPUs (Intel Xeon 6975P-C).", "r²SCAN relaxation (9 atoms, 1,210 k-points, 6 steps): 5 s on 16 vCPUs (AMD EPYC 9R45).", "r²SCAN single point with band energies (9 atoms, 576 k-points, bands at 277 k-points): 14 s on 4 vCPUs (Intel Xeon Platinum 8488C).", "Together these used 8.5 vCPU-minutes and 3 s of an H100."]}}